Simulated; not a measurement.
{"formula": "K2SO4", "space_group": "Pnma", "property": "the electronic and static permittivities, Born charges and optical vibrations at Γ", "method": {"name": "the dielectric response, starting from the crystal as relaxed in r²SCAN", "program": "our DFT code", "run_in": "r²SCAN", "as_run": ["Our DFT code calculated the response to a field and the vibrations at Γ by perturbation theory in r²SCAN, for the relaxed crystal."], "by_quantity": ["birefringence: r²SCAN, of the electrons alone, at long wavelengths; in size", "refractive index: r²SCAN, of the electrons alone, at long wavelengths"], "in_general": "Perturbation theory gives the electronic permittivity and, except in most magnets, the Born charges. Where it can't take the ground state's functional, another stands in. Harmonic vibrations give the ions' part. Against measurements, r²SCAN's electronic permittivity was typically 5% off (HSE06's 2%), at worst 31% high or 66% low, and the top frequency 3%. Across 120 crystals, r²SCAN's static permittivity was typically 4% off below 20, and 21% above. Our DFT code gives the electrons' response and force constants. A repeat uses VASP. Our own scripts take slopes where runs give only forces or Berry phases, impose symmetry and sum rules, find the modes, and apply Gonze and Lee's formulas."}, "notes": ["Our DFT code calculated the response to a field and the vibrations at Γ by perturbation theory in r²SCAN, for the relaxed crystal."], "values": {"electronic_permittivity": 2.28, "static_permittivity": 6.2, "refractive_index": 1.51, "birefringence": 0.006, "lowest_optical_vibration_at_Γ_in_cm⁻¹": 47, "highest_vibration_at_Γ_without_the_longitudinal_shift_in_cm⁻¹": 1164, "highest_vibration_at_Γ_with_the_longitudinal_shift_in_cm⁻¹": 1189}, "structure": {"cell": {"a": 7.46, "b": 5.739, "c": 10.038}, "sites": [["K", "4c", 0.0116, 0.25, 0.2013], ["K", "4c", 0.3295, 0.25, 0.9103], ["S", "4c", 0.2671, 0.25, 0.5799], ["O", "4c", 0.2015, 0.25, 0.4398], ["O", "4c", 0.4651, 0.25, 0.5835], ["O", "8d", 0.1975, 0.0388, 0.6481]], "relaxed_in": "r²SCAN", "starting_structure": "a measured one from the Crystallography Open Database"}, "notes_on_the_results": {"notes": ["Electronic permittivity ε∞, with the ions held: 2.29 along a, 2.28 along b and 2.27 along c, with a mean of 2.28. Well below the gap and above the vibrations, the mean gives a refractive index of 1.510, and the birefringence is 0.006.", "Born charges in e, as means over directions: K1 +1.24, K2 +1.19, S +3.23, O1 −1.43 (principal values −2.17, −1.06 and −1.05), O2 −1.39 (principal values −2.19, −0.99 and −0.97), O3 −1.42 (principal values −2.19, −1.06 and −1.02).", "Static permittivity, with the ions free and the cell held: 5.41 along a, 6.94 along b and 6.30 along c, with a mean of 6.22. Of the 3.94 that the ions add to the mean, 0.65 comes from the vibration at 150 cm⁻¹ (kinetic energy 49% K and 43% O), 0.53 from that at 84 cm⁻¹ (85% O and 13% K) and 0.43 from that at 113 cm⁻¹ (53% K and 43% O). The polar vibrations' mean frequency, weighted by what each adds and taken over inverse squares, is 131 cm⁻¹.", "Optical vibrations at Γ, without the longitudinal shift, run from 47 to 1164 cm⁻¹, and number 81. The lowest one's kinetic energy is 64% O, 24% K and 12% S, and the highest one's 54% O and 46% S. With the field that a long polar wave brings, the highest frequency in any direction is 1189 cm⁻¹."]}, "run_times": {"this_calculation": ["Our DFT code, r²SCAN DFPT Γ-point phonons, permittivity and Born charges with their ground state (28 atoms, 24 k-points): 9.4 min on 16 vCPUs (Intel Xeon)."]}}